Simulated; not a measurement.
{"formula": "PbGa2Br8", "space_group": "C2/m", "property": "refractive index and optical absorption", "method": {"name": "r²SCAN with spin–orbit coupling, by independent particles, with the shift that would give HSE06's gap without the coupling, and without excitons, local fields or phonons", "program": "dft", "known_error": "In our tests it missed 15 measured gaps of compounds of Tl, Pb or Bi by 0.4 eV on average, mostly too low, and eight refractive indices were 4% too high."}, "notes": ["Each transition is smeared by 0.1 eV, which limits how well an onset is placed.", "Local fields would lower the index and the absorption most for light polarised perpendicular to its chains.", "In our tests on five halides of Tl or Pb, HSE06's gap with the coupling was 0.4 to 1.0 eV narrower than the measured one.", "The remaining notes are on the crystal's structure and ground state.", "Without spin–orbit coupling, the gap in r²SCAN+rVV10 of a halide of Tl or Pb is typically about 10% too narrow.", "With spin–orbit coupling a gap in r²SCAN+rVV10 is usually too narrow, so it needn't be nearer the real one than the gap without."], "structure": {"cell": {"a": 14.119, "b": 8.023, "c": 6.66, "beta": 96.64}, "sites": [["Pb", "2a", 0, 0, 0], ["Ga", "4i", 0.1855, 0, 0.6333], ["Br", "4i", 0.185, 0, 0.2792], ["Br", "4i", 0.3414, 0, 0.7748], ["Br", "8j", 0.0984, 0.2331, 0.7301]], "relaxed_in": "r²SCAN+rVV10", "starting_structure": "a calculated one, made by putting other elements into a structure from the Materials Project or the Crystallography Open Database and relaxing it with the learned potential PET-OMat"}, "values": {"refractive_index_at_long_wavelengths": 1.94, "electronic_permittivity": 3.75, "refractive_index_at_589_nm": 2.0, "refractive_index_at_589_nm_by_polarisation": {"along b": 1.93, "at 24° from c": 2.02, "at 17° from a": 2.06}, "birefringence_at_long_wavelengths": 0.107, "birefringence_at_589_nm": 0.125, "abbe_number": 18, "onset_of_direct_absorption_at_1_per_μm_eV": 3.99, "onset_above_band_gap_eV": 0.22, "onset_of_direct_absorption_at_10_per_μm_eV": 4.02, "direct_absorption_at_589_nm_per_μm": 0, "efficiency_of_an_ideal_solar_cell_0.5_μm_thick_by_direct_absorption_percent": 0.0}, "ground_state": {"method": "r²SCAN+rVV10", "program": "dft", "energy_above_hull_meV_per_atom": 21, "magnetic_order": "none"}, "notes_on_the_results": {"notes": ["Every transition is moved up by 0.69 eV, which without the coupling would make the least direct gap 4.35 eV, as in HSE06. The coupling narrows r²SCAN's least direct gap by 0.36 eV, to 3.30 eV, which the shift makes 3.99 eV. It narrows r²SCAN's band gap by 0.38 eV, and the same change turns the 4.14 eV in HSE06 into 3.77 eV.", "All polarisations reach 1 per μm together, at 3.99 eV.", "Up to 11 eV, the mean ε₂, smoothed by 0.1 eV, has peaks of 2.6 at 4.2 eV, 3.8 at 6.2 eV, 4.2 at 7.8 eV and 4.2 at 10.0 eV.", "Without the coupling, by the same functional and shift, absorption would reach 1 per μm at 4.38 eV, which is 0.24 eV above its band gap of 4.14 eV; the spread between polarisations would be 0.19 eV; the index at 589 nm would be 1.97; the Abbe number would be 22.3; a film's efficiency would be 0.0%.", "The remaining notes are on the crystal's structure and ground state.", "The crystal lies 21 meV per atom above another structure of this formula, one from Alexandria in space group C2/c."]}, "run_times": {"this_property": ["r²SCAN single point, 2 runs (11 atoms): 11 s (30 k-points) and 24 s (120 k-points) on 4 vCPUs (Intel Xeon).", "r²SCAN single point with band energies (11 atoms, 30 k-points, bands at 78 k-points): 12 s on 16 vCPUs (Intel Xeon).", "r²SCAN single point with band energies, 2 runs (11 atoms, 30 k-points): 16 s (bands at 15 k-points) and 31 s (bands at 38 k-points) on 4 vCPUs (Intel Xeon).", "HSE06 single point with band energies (11 atoms, 18 k-points, bands at 7 k-points): 21 s on 16 vCPUs (Intel Xeon).", "r²SCAN+SOC single point with band energies (11 atoms, 30 k-points, with a search for the band edges over many further k-points): 22 s on 16 vCPUs (Intel Xeon).", "r²SCAN+SOC single point with independent-particle optics (11 atoms, 30 k-points, 810-point k-mesh for the optics, 226 bands): 4.9 min on 16 vCPUs (Intel Xeon).", "r²SCAN single point with independent-particle optics (11 atoms, 30 k-points, 810-point k-mesh for the optics, 113 bands): 59 s on 16 vCPUs (Intel Xeon).", "r²SCAN single point with independent-particle optics (11 atoms, 48 k-points, 24-point k-mesh for the optics, 113 bands, k·p interpolation between the k-points): 80 s on 4 vCPUs (Intel Xeon).", "Together these used 2.0 vCPU-hours."]}}